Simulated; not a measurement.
{"formula": "RbBaAlTe3", "space_group": "Cmcm", "property": "relaxed structure and formation energy", "method": {"name": "r²SCAN+rVV10", "program": "dft"}, "notes": ["A learned potential took the relaxation's first steps, and DFT finished it. No distortion of lower symmetry was looked for, except any that an order of spins or orbitals brings, so the crystal may be unstable against one.", "The values with spin–orbit coupling rest on a further run, with no atom moved. All the others leave it out.", "The hull is built from a list of measured and predicted phases of these elements, in the same method. Most of those were relaxed by a learned potential and then loosely by DFT, which in a few left the potential's cell as it was.", "A label such as Te1 counts that element's sites, in the structure's order.", "The formation energy is relative to bcc Rb, bcc Ba, fcc Al and trigonal Te.", "Our list of phases has no other structure of this formula, so none was compared.", "The gap in r²SCAN+rVV10 is typically 20 to 30% too narrow, by our tests."], "structure": {"cell": {"a": 4.592, "b": 15.695, "c": 13.455}, "sites": [["Rb", "4c", 0, 0.2648, 0.25], ["Ba", "4a", 0, 0, 0], ["Al", "4c", 0, 0.5558, 0.25], ["Te", "4c", 0, 0.9505, 0.25], ["Te", "8f", 0, 0.3552, 0.589]], "relaxed_in": "r²SCAN+rVV10", "before_relaxation": {"source": "a calculated one from the Open Quantum Materials Database", "space_group": "Cmcm", "cell": {"a": 4.632, "b": 16.413, "c": 13.723}, "sites": [["Rb", "4c", 0, 0.2572, 0.25], ["Ba", "4a", 0, 0, 0], ["Al", "4c", 0, 0.5497, 0.25], ["Te", "4c", 0, 0.9483, 0.25], ["Te", "8f", 0, 0.3629, 0.5923]]}}, "values": {"formation_energy_eV_per_atom": -1.273, "energy_above_hull_meV_per_atom": 76, "cohesive_energy_eV_per_atom": 3.66, "band_gap_eV": 1.27, "gap_is_direct": true, "least_direct_gap_eV": 1.27, "density_g_per_cm3": 4.33, "volume_Å3_per_atom": 40.41, "magnetic_order": "none", "formation_energy_with_spin_orbit_eV_per_atom": -1.266, "band_gap_with_spin_orbit_eV": 1.21, "least_direct_gap_with_spin_orbit_eV": 1.21, "dimensions_of_bonding": 3, "is_polar": false, "nearest_neighbours_Å": {"Al–Te": 2.58, "Ba–Te": 3.45, "Rb–Te": 3.67}, "neighbours": {"Rb": "6 Te (4 at 3.67 and 2 at 3.71 Å) [distorted RbTe₆ trigonal prism]", "Ba": "6 Te at 3.45 Å [BaTe₆ octahedron, angles 79 to 101°]", "Al": "4 Te (2 at 2.58 and 2 at 2.83 Å) [AlTe₄ tetrahedron]", "Te1": "2 Al at 2.83 Å (109° apart), 2 Ba at 3.45 Å and 2 Rb at 3.71 Å", "Te2": "1 Al at 2.58 Å, 2 Ba at 3.45 Å and 2 Rb at 3.67 Å"}, "lowest_mixture_of_other_formulas": [{"formula": "RbAlTe2", "space_group": "C2/c", "share_of_atoms": 0.667, "formation_energy_eV_per_atom": -0.967, "structure_is_from": "Alexandria"}, {"formula": "BaTe", "space_group": "Fm-3m", "share_of_atoms": 0.333, "formation_energy_eV_per_atom": -2.114, "structure_is_from": "the Materials Project"}], "energy_above_that_mixture_meV_per_atom": 76}, "notes_on_the_results": {"notes": ["Through its 6 Te, Ba shares edges with 2 Ba and 4 Al, and corners with 2 Ba (Ba–Te–Ba 154°). Through its 4 Te, Al shares edges with 4 Ba, and corners with 2 Al (Al–Te–Al 109°). That count leaves out Rb.", "No moments survive from a start with parallel spins.", "The band gap is direct, at Γ."], "on_the_method": {"known_error": "On compounds with a large volume per atom in our tests, it missed measured formation enthalpies by 0.06 eV per atom and volumes by 1.7% on average. Its competing phases and elements may have used any of our builds. Put on one zero, their energies agreed within 0.13 meV per atom in nine of ten, but about one magnetic run in fifty ended in another state."}}, "run_times": {"relaxation_and_ground_state": ["The learned potential PET-MAD, first guess at the structure, which DFT may not use (12 atoms): 21 s on 4 vCPUs (AMD EPYC).", "r²SCAN+rVV10 single point, 2 runs (12 atoms): 11 s (12 k-points) and 34 s (24 k-points, spin-polarised) on 4 vCPUs (Intel Xeon).", "r²SCAN+rVV10 relaxation, 2 runs (12 atoms): 13 s (96 k-points, 2 steps) and 21 s (24 k-points, 8 steps) on 16 vCPUs (Intel Xeon).", "r²SCAN+rVV10 single point with band energies (12 atoms, 24 k-points, bands at 44 k-points): 18 s on 16 vCPUs (Intel Xeon).", "r²SCAN+rVV10 single point with band energies (12 atoms, 24 k-points, bands at 4 k-points): 17 s on 4 vCPUs (Intel Xeon).", "r²SCAN+rVV10+SOC single point with band energies (12 atoms, 12 k-points, bands at 8 k-points): 23 s on 16 vCPUs (Intel Xeon).", "Together these used 26 vCPU-minutes."]}}